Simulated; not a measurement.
{"formula": "Ni3S2", "space_group": "R32", "property": "sound speeds, the Debye temperature, and rough estimates of the thermal conductivity", "method": {"name": "Christoffel's equation for sound, starting from the crystal as relaxed in r²SCAN", "program": "VASP 6.6.1", "run_in": "r²SCAN", "by_quantity": ["Debye temperature, longitudinal speed of sound, transverse speed of sound: r²SCAN, from the elastic constants"], "in_general": "The elastic constants, from strained cells in the ground state's own method, give the speeds and the Debye temperature. Cahill's model gives the conductivity of a glass, and Slack's formula a rough one for the crystal, with no scattering calculated and the anharmonicity guessed from Poisson's ratio. In our test on 51 measured crystals, with r²SCAN's elastic constants, Slack's was typically off by a factor of 2.6, either way. The ground state's own program gives the stresses. Our own scripts fit the elastic constants to them, and apply the published formulas."}, "values": {"longitudinal_sound_speed_of_a_polycrystal_in_km/s": 6.05, "shear_sound_speed_of_a_polycrystal_in_km/s": 3.2, "Debye_mean_of_the_sound_speeds_in_km/s": 3.56, "highest_sound_speed_in_any_direction_in_km/s": 6.24, "lowest_sound_speed_in_any_direction_in_km/s": 2.96, "acoustic_impedance_of_a_polycrystal_in_MRayl": 36.7, "Debye_temperature_from_the_elastic_constants_in_K": 450, "least_lattice_thermal_conductivity_at_300_K_by_Cahill's_model_in_W/(m_K)": 1.06, "lattice_thermal_conductivity_at_300_K_by_Slack's_formula_in_W/(m_K)": null}, "structure": {"cell": {"a": 5.682, "c": 7.045}, "sites": [["Ni", "9d", 0.7451, 0, 0], ["S", "6c", 0, 0, 0.2461]], "relaxed_in": "r²SCAN", "starting_structure": "a measured one from the Crystallography Open Database"}, "notes_on_the_results": {"notes": ["Sound, from the elastic constants by VASP's r²SCAN: in a polycrystal 6.05 km/s lengthwise and 3.20 in shear, from a bulk modulus of 139 GPa, a shear modulus of 62.1 GPa and a density of 6.08 g/cm³. Its acoustic impedance is 36.7 MRayl.", "The three waves' speeds in km/s are 6.19, 3.19 and 2.96 along a; 6.24, 3.11 and 3.11 along c. Over all directions they range from 2.96 to 6.24.", "Debye temperature: 450 K, from a mean speed of 3.56 km/s, which is over the single crystal's directions and weights the slowest waves most.", "Cahill's model gives 1.06 W/(m K) at 300 K for the conductivity that its lattice would have as a glass, which is roughly the least that it could have.", "In r²SCAN it is a metal, whose electrons carry and scatter heat, so Slack's estimate is left out."]}, "run_times": {"this_calculation": ["The learned potential PET-OMat, finite-difference Hessian to precondition DFT's relaxation, 4 runs (5 atoms): 10 to 12 s each on 4 vCPUs (AMD EPYC), summing to 43 s.", "VASP, r²SCAN relaxation in a fixed cell for the elastic constants, 4 runs (5 atoms, 17×17×17 k-mesh): from 22 min (3 steps) to 29 min (4 steps) on 32 vCPUs, summing to 1.8 h.", "Together these used 57 vCPU-hours."]}}